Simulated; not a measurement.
{"formula": "Y6MgCo2", "space_group": "Immm", "property": "electric field gradients and quadrupole couplings", "method": {"name": "r²SCAN", "program": "dft", "known_error": "In our tests on 74 crystals, none a known magnet or with a U, 83 quadrupole couplings lay typically 10% from the measured ones, but small ones can be far off, and in four salts with nearly degenerate d orbitals Fe's Mössbauer splittings were mostly 1.6 to 3 times too large."}, "notes": ["The gradients are for atoms at rest. Vzz is the tensor's principal value of largest size. A coupling is the size of eQVzz/h, for the isotope's tabulated quadrupole moment Q (Stone, IAEA, INDC(NDS)-0833, 2021). A site's number counts its element's sites in the structure's order.", "The gradients are those of the magnetic state, whose order, uneven filling of the orbitals or slight distortion can give a site a gradient or an asymmetry that the structure's symmetry forbids. Where it makes a site's atoms differ, the largest is given. An NQR line leaves out the hyperfine field of that order, which would split it.", "The remaining notes are on the crystal's structure and ground state.", "r²SCAN puts the magnetic metals Cr, Fe and Co too low in energy beside many of their compounds, so one that has been made can seem unstable, most of all where that element is among its competing phases.", "r²SCAN can give a metal moments that are too large, or that the real one lacks, and can choose the wrong order."], "values": {"sites": {"Y1": {"Vzz_1e21_V_per_m2": -4.02, "asymmetry": 0.78}, "Y2": {"Vzz_1e21_V_per_m2": 1.76, "asymmetry": 0.25}, "Y3": {"Vzz_1e21_V_per_m2": -7.26, "asymmetry": 0.12}, "Mg1": {"Vzz_1e21_V_per_m2": 0.55, "asymmetry": 0.77, "isotope": "25Mg", "quadrupole_coupling_size_MHz": 2.66, "highest_NQR_line_MHz": 0.73}, "Mg2": {"Vzz_1e21_V_per_m2": -0.22, "asymmetry": 0.12, "isotope": "25Mg", "quadrupole_coupling_size_MHz": 1.07, "highest_NQR_line_MHz": 0.32}, "Co1": {"Vzz_1e21_V_per_m2": 3.0, "asymmetry": 0.29, "Vzz_axis": "along c", "isotope": "59Co", "quadrupole_coupling_size_MHz": 30.5, "highest_NQR_line_MHz": 6.48}, "Co2": {"Vzz_1e21_V_per_m2": -4.6, "asymmetry": 0.41, "Vzz_axis": "along b", "isotope": "59Co", "quadrupole_coupling_size_MHz": 46.7, "highest_NQR_line_MHz": 9.83}}}, "structure": {"cell": {"a": 9.33, "b": 9.863, "c": 10.178}, "sites": [["Y", "8l", 0, 0.2011, 0.2365], ["Y", "8m", 0.3153, 0, 0.3243], ["Y", "8n", 0.2864, 0.182, 0], ["Mg", "2a", 0, 0, 0], ["Mg", "2c", 0.5, 0.5, 0], ["Co", "4g", 0, 0.3317, 0], ["Co", "4j", 0.5, 0, 0.1081]], "relaxed_in": "r²SCAN", "starting_structure": "a calculated one from the Alexandria database"}, "ground_state": {"method": "r²SCAN", "program": "dft", "energy_above_hull_meV_per_atom": 29, "magnetic_order": "antiferromagnetic"}, "notes_on_the_results": {"notes": ["By Löwdin's projections, Co1's d orbitals hold 7.93 electrons, and dxy + dx²−y² − (dxz + dyz)/2 − dz² is −0.04, with z along the axis of Vzz; Co2's d orbitals hold 7.94 electrons, and dxy + dx²−y² − (dxz + dyz)/2 − dz² is −0.02, with z along the axis of Vzz. These counts move charge from anions to cations, so they compare only between sites with like neighbours, and to about 0.03 electron. A positive imbalance makes Vzz more positive, but uneven p orbitals, which aren't counted, often outweigh it.", "At Y1, Y2, Y3, Mg1 and Mg2, a coarser mesh of k-points may change the gradient by up to a quarter, or by 0.04 × 10²¹ V/m² where it is small."]}, "run_times": {"this_property": ["r²SCAN single point with electric field gradients, 2 runs (36 atoms, spin-polarised): 3.8 min (54 k-points) and 6.2 min (120 k-points) on 16 vCPUs (AMD EPYC).", "r²SCAN single point (36 atoms, 96 k-points, spin-polarised): 5.6 min on 16 vCPUs (AMD EPYC).", "Together these used 4.2 vCPU-hours."]}}